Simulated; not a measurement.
{"material": "amorphous Si₀.₆Hf₀.₄O₂ on monolayer WS₂", "family": "amorphous insulators on monolayer channels", "design": {"channel": "WS2", "host": "Si", "guest": "Hf", "share": 0.4, "nitrogen": 0}, "what": "band alignment of amorphous Si₀.₆Hf₀.₄O₂ and monolayer WS₂, as the mean of 16 stacks", "method": "A stack is periodic, with one perfect trigonal prismatic sheet of 12 formula units between the two faces of a film of the insulator. The film was melted and quenched alone by the learned potential PET-MAD, with every mass set to 25 u, and four hydrogens on each face, which extra anions balance (two H₂O in an oxide). Restraints kept it within 21 Å, the anions apart, and each hydrogen on an anion near its face. That potential, with D3's dispersion, laid the sheet on the film and set the stack's height. Then r²SCAN+rVV10 relaxed its atoms for up to about eight steps at Γ, and r²SCAN at one other k-point lined up the sheet and the film's middle by the potentials at their atoms. The insulator's edges are medians over 6 cells of the glass alone, which PET-MAD quenched and r²SCAN relaxed. They are from PBE0 with 1/ε∞ of exact exchange, in one snapshot of PET-MAD's zero-point and 300 K vibrations. The sheet is cut from the 2H crystal, as r²SCAN+rVV10 relaxes that. Its edges are the free sheet's in HSE06, each moved as spin–orbit coupling moves r²SCAN's. The code is our DFT code, but for the crystal, the spin–orbit shifts and the glass's ε∞, which are VASP's. The optical permittivity is from r²SCAN in VASP.", "check_against_measurements": {"summary": "This method failed its check, against 20 barriers for holes by photoemission on MoS₂ and WS₂ of one or more layers. A change of insulator was 1.31 eV off (root mean square), where 0.5 was allowed and predicting no change gives 1.28. The values were 1.0 eV off, and the worst, one each of TiO₂ and ZnO, 2.5 eV. Three changes of channel on silica were 0.95 eV off, against 0.57. Six conduction edges by internal photoemission were from 0.4 eV too low to 1.4 eV too high. These figures are from before hydrogen was tethered to the anions in the melt. The channel's gap, which the barrier for electrons subtracts, is unchecked, as are the density, the permittivity and the bonds.", "properties": {}}, "caveats": ["The barriers rest on the dipoles of the film's faces, which the potential and the assumed amount of hydrogen set, and the standard errors leave that out. The potential feels no long-range field, and nothing keeps a film unpolarised. So a stack's barriers are for the film's middle, between faces whose own can differ by 2 eV. An insulator that is grown on a sheet may meet it quite differently, and its screening of the sheet's gap isn't included.", "A stack has a gap if r²SCAN gives it over 0.3 eV at its one k-point. The others are averaged in, and the mean is unsound if they are the majority.", "By our own rule, a cell is partly crystallised if its cations' strongest Bragg peak is over half a perfect crystal's. Glassy ones have 0.15 to 0.4 of it, and some lie between.", "The hybrid's gaps of these glasses can miss those of real films by about 2 eV either way. Silica's is 9.9 eV against a measured 8.9 (Afanas'ev and Stesmans, 2000).", "The quick quench leaves defects in some films, such as molecules of water, or silicon with under four anions."], "against_photoemission": "This very pair wasn't compared. In the check's SiO₂ on monolayer WS₂, the barrier for holes is 0.97 eV above one group's measured value. In the check's SiO₂ on multilayer WS₂, the insulator's conduction edge over the channel's valence edge is 0.59 eV above one group's measured value, and the barrier for holes is 0.85 eV above one group's measured value. This design may miss by another amount.", "percent_of_stacks_with_a_gap": 100.0, "channel_gap_ev": 2.09, "values": {"electron_barrier_ev": 1.982, "hole_barrier_ev": 3.908, "insulator_gap_ev": 7.98, "density_g_cm3": 4.301, "optical_permittivity": 2.578}, "standard_errors_of_sampling": {"electron_barrier_ev": 0.181, "hole_barrier_ev": 0.145, "insulator_gap_ev": 0.139, "density_g_cm3": 0.071, "optical_permittivity": 0.025}, "standard_deviation_between_stacks_ev": 0.539, "with_the_glass_edges_from": {"r2scan": {"electron_barrier_ev": 1.232, "hole_barrier_ev": 1.994}, "hse06": {"electron_barrier_ev": 1.421, "hole_barrier_ev": 2.775}, "dielectric_dependent_pbe0_at_rest": {"electron_barrier_ev": 2.231, "hole_barrier_ev": 4.062}}, "partly_crystallised_but_counted_with_the_rest": {"stacks": "0 of 16", "cells_of_the_glass": "0 of 6"}, "estimate_for_four_sheets": {"how": "No such stack was calculated. Four free sheets' edges are placed by the potentials at their outermost sheet's atoms, in the monolayer's line-up. They are from a 6×6 k-mesh, which can widen the gap by about 0.1 eV.", "electron_barrier_ev": 2.017, "hole_barrier_ev": 4.289, "channel_gap_ev": 1.674}, "definitions": "The barrier for holes is the channel's valence edge less the insulator's, and that for electrons is the insulator's conduction edge less the channel's. By our own rule, the glass's valence edge passes over one filled level for every 20 anions, which in oxides usually puts it 0.2 to 0.7 eV under the highest, and with nitrogen can put it further. Its conduction edge passes over up to as many empty levels that are spread over fewer than ten atoms.", "run_times": ["r²SCAN and HSE06 on the channel in our DFT code, 2 runs (3 to 12 atoms): 22 to 28 s each on 16 vCPUs (AMD EPYC, Intel Xeon).", "melt, quench and vibrations of the glass with PET-MAD, 6 runs (105 atoms): 2,410 to 2,754 s each on 4 vCPUs (AMD EPYC).", "r²SCAN relaxation of the glass in our DFT code, 6 runs (105 atoms): 123 to 707 s each on 16 vCPUs (AMD EPYC, Intel Xeon).", "levels of the glass in our DFT code, once with HSE06 and twice with dielectric-dependent PBE0, 6 runs (105 atoms): 325 to 522 s each on 16 vCPUs (AMD EPYC).", "melt and quench of the film with PET-MAD, 16 runs (132 atoms): 745 to 2,670 s each on 4 vCPUs (AMD EPYC, Intel Xeon).", "relaxation of the sheet on the film with PET-MAD and D3, 16 runs (168 atoms): 366 to 956 s each on 4 vCPUs (AMD EPYC, Intel Xeon).", "r²SCAN+rVV10 relaxation of the stack in our DFT code, 16 runs (168 atoms): 78 to 329 s each on 16 vCPUs (AMD EPYC, Intel Xeon)."]}